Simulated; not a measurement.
{"formula": "KMgMoCl6", "space_group": "P-31c", "property": "refractive index and optical absorption", "method": {"name": "r²SCAN+U+rVV10 by independent particles, moved to HSE06's gap, without excitons, local fields, phonons or spin–orbit coupling", "program": "dft", "known_error": "We have no test on magnets, and in our tests on 54 other crystals with direct gaps over 1.2 eV, it missed the refractive index measured below the gap by 3% on average."}, "notes": ["In a magnet one shift for all transitions is crude, and those within an ion's own shell, which colour many such crystals, are missing.", "The onsets share the error of HSE06's gap. In our one test on a magnet of a 4d or 5d metal HSE06's gap was about 2 eV wider than the measured one, and in 44 magnetic insulators of 3d metals it missed by 0.7 eV on average.", "The remaining notes are on the crystal's structure and ground state.", "r²SCAN+U+rVV10 can choose the wrong magnetic order, or give one to a crystal that really has none."], "caution": "The crystal's structure or ground state is in some doubt; see the notes after the results.", "structure": {"cell": {"a": 6.42, "c": 13.605}, "sites": [["K", "2b", 0, 0, 0], ["Mg", "2c", "1/3", "2/3", 0.25], ["Mo", "2d", "2/3", "1/3", 0.25], ["Cl", "12i", 0.0028, 0.3657, 0.6464]], "relaxed_in": "r²SCAN+U+rVV10 (U = 2.7 eV on Mo)", "starting_structure": "a calculated one from the Alexandria database"}, "values": {"refractive_index_at_long_wavelengths": 1.76, "electronic_permittivity": 3.09, "refractive_index_at_589_nm": 1.79, "refractive_index_at_589_nm_by_polarisation": {"across c": 1.8, "along c": 1.77}, "birefringence_at_long_wavelengths": 0.023, "birefringence_at_589_nm": 0.028, "abbe_number": 30, "onset_of_direct_absorption_at_1_per_μm_eV": 4.16, "onset_above_band_gap_eV": 0.41, "onset_of_direct_absorption_at_10_per_μm_eV": 5.28, "direct_absorption_at_589_nm_per_μm": 0, "efficiency_of_an_ideal_solar_cell_0.5_μm_thick_by_direct_absorption_percent": 0.0}, "ground_state": {"method": "r²SCAN+U+rVV10", "program": "dft", "energy_above_hull_meV_per_atom": 3, "magnetic_order": "ferromagnetic", "kind_of_order_is_decided_in_this_method": false}, "notes_on_the_results": {"notes": ["Every transition is moved up by 0.20 eV, which makes the least direct gap 4.14 eV, as in HSE06. The band gap in HSE06 is 3.75 eV, and without a phonon or the flip of a spin nothing is absorbed between the two.", "The transition across r²SCAN+U+rVV10's least direct gap, at M, is forbidden or nearly so: its Kane energy 2|p|²/m is under 0.01 eV. The first transition at that point whose mean Kane energy is 1 eV or more lies 1.14 eV higher.", "The polarisations' onsets lie close together: their spread, from where one reaches 1 per μm to where all do, is 0.01 eV.", "Up to 11 eV, the mean ε₂, smoothed by 0.1 eV, has 5 peaks, of which the lowest in energy and the most prominent are 0.33 at 4.3 eV, 3.3 at 5.9 eV, 3.4 at 6.8 eV and 3.8 at 10.0 eV.", "The remaining notes are on the crystal's structure and ground state.", "The magnetic order is undecided, since the lowest states are too close to rank with confidence.", "The gap in r²SCAN+U+rVV10 may be too narrow, but a U on Mo or W can also open a gap in a crystal that is really a metal."]}, "run_times": {"this_property": ["HSE06 single point with band energies (18 atoms, 12 k-points, bands at 3 k-points, spin-polarised): 58 s on 16 vCPUs (Intel Xeon).", "PBEsol+U single point (18 atoms, 12 k-points, spin-polarised): 12 s on 4 vCPUs (Intel Xeon).", "HSE06 single point (18 atoms, 12 k-points, spin-polarised): 28 s on 16 vCPUs (Intel Xeon).", "r²SCAN+U+rVV10 single point with independent-particle optics (18 atoms, 108 k-points, 175 bands, k·p interpolation between the k-points, spin-polarised): 55 s on 16 vCPUs (Intel Xeon).", "r²SCAN+U+rVV10 single point with independent-particle optics (18 atoms, 108 k-points, 1 k-point for the optics, 53 empty bands, spin-polarised): 40 s on 16 vCPUs (Intel Xeon).", "Together these used 49 vCPU-minutes."]}}